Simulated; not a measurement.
{"formula": "CaCO3", "space_group": "P321", "property": "Seebeck coefficient against doping and temperature", "of": {"carriers": "holes"}, "method": {"name": "Boltzmann equation at a constant relaxation time, on HSE06's bands with spin–orbit coupling, as our own script fitted them to its levels and r²SCAN's", "program": "The DFT code and BoltzTraP2 26.3.1", "known_error": "In our only tests with gaps over 1 eV in r²SCAN, on three oxides and TiCoSb, whose gaps reach 2.2 eV, it fell short of all 14 measured coefficients, typically by a third. Our checks add no k-points between the lines that a note describes, so a value can occasionally be off by several times what they show, above all where many bands cross near an edge, as in a supercell."}, "notes": ["Each mass is that of one parabolic band with as many holes and the same conductivity or Seebeck coefficient.", "The values without an axis are for grains of all orientations side by side.", "While one sign of carrier conducts, the coefficient depends on how the relaxation time changes with energy, and not on its length. The second set of values has scattering in proportion to the density of states, which in doped crystals missed measurements by more, nearly always falling short, and sometimes had the wrong sign.", "Doping only moves the Fermi level in the static crystal's bands, which is crude at 10²¹ per cm³. Phonon drag and polarons are left out, and whether the crystal can be so doped or so heated isn't calculated.", "The remaining notes are on the crystal's structure and ground state.", "The gap in r²SCAN is typically 20 to 30% too narrow, by our tests."], "caution": "Some of these results are doubtful; see the notes after them.", "values": {"net_doping_per_cm3": [1e+18, 1e+19, 1e+20, 1e+21], "seebeck_coefficient_microvolt_per_K": {"300 K": [762, 564, 366, 176], "600 K": [835, 636, 438, 242], "900 K": [864, 665, 467, 268]}, "seebeck_coefficient_with_scattering_by_density_of_states_microvolt_per_K": {"300 K": [718, 520, 323, 139], "600 K": [804, 606, 408, 215], "900 K": [850, 652, 454, 258]}, "seebeck_coefficient_by_axis_microvolt_per_K": {"a": {"300 K": [766, 568, 371, 181], "600 K": [838, 639, 441, 244], "900 K": [866, 667, 469, 270]}, "c": {"300 K": [734, 536, 338, 146], "600 K": [811, 612, 414, 220], "900 K": [845, 647, 448, 250]}}, "conductivity_over_relaxation_time_1e18_per_ohm_m_s": {"300 K": [0.0078, 0.078, 0.77, 7.1], "600 K": [0.006, 0.06, 0.59, 5.7], "900 K": [0.0048, 0.048, 0.48, 4.7]}, "conductivity_over_relaxation_time_by_axis_1e18_per_ohm_m_s": {"a": {"300 K": [0.01, 0.1, 1.0, 9.4], "600 K": [0.008, 0.08, 0.8, 7.7], "900 K": [0.0065, 0.065, 0.65, 6.3]}, "c": {"300 K": [0.0032, 0.032, 0.31, 2.6], "600 K": [0.002, 0.02, 0.19, 1.8], "900 K": [0.0014, 0.014, 0.14, 1.3]}}, "fermi_level_below_the_valence_band_top_eV": {"300 K": [-0.17, -0.11, -0.05, 0.02], "600 K": [-0.4, -0.28, -0.16, -0.03], "900 K": [-0.64, -0.46, -0.28, -0.1]}, "conductivity_mass_in_electron_masses": {"300 K": [3.6, 3.6, 3.6, 4.0], "600 K": [4.7, 4.7, 4.7, 4.9], "900 K": [5.8, 5.8, 5.9, 6.1]}, "seebeck_mass_in_electron_masses": {"300 K": [8.0, 8.0, 8.0, 7.8], "600 K": [7.0, 7.0, 7.0, 6.8], "900 K": [5.9, 5.9, 5.8, 5.7]}, "highest_power_factor_over_relaxation_time_1e10_W_per_m_K2_s": {"300 K": 22, "600 K": 33, "900 K": 33}, "doping_at_that_power_factor_per_cm3": {"300 K": 1e+21, "600 K": 1e+21, "900 K": 1e+21}, "seebeck_coefficient_at_that_power_factor_microvolt_per_K": {"300 K": 176, "600 K": 242, "900 K": 268}, "gap_of_these_bands_eV": 7.04}, "structure": {"cell": {"a": 4.978, "c": 8.618}, "sites": [["Ca", "1a", 0, 0, 0], ["Ca", "2d", "1/3", "2/3", 0.3347], ["C", "1b", 0, 0, 0.5], ["C", "2d", "1/3", "2/3", 0.8296], ["O", "3f", 0.7417, 0, 0.5], ["O", "6g", 0.077, 0.4063, 0.8297]], "relaxed_in": "r²SCAN", "starting_structure": "a calculated one from the Materials Project"}, "ground_state": {"method": "r²SCAN", "program": "dft", "energy_above_hull_meV_per_atom": 8, "magnetic_order": "none"}, "notes_on_the_results": {"notes": ["The bands are r²SCAN's, corrected by a fit to HSE06's own levels at 60 k-points. Near the edges the fit misses a point that is left out of it by about 4 meV, on average.", "The bands have a gap of 7.04 eV, against a gap of 5.73 eV in r²SCAN with spin–orbit coupling.", "Within 0.3 eV of their top, the valence bands have maxima at M (2 valleys), at M (one valley), at L (one valley, 0.09 eV lower) and at K (2 valleys, 0.11 eV lower). Valleys with a barrier of under 15 meV between them count as one. Where two bands cross, the interpolation can make the crossing look like a valley.", "The sums count the calculated bands' states within 1.2 eV of the band edges, with BoltzTraP2's limit on the Fermi function's argument (fd._FD_XMAX) set to 60. For the second set, our script finds the mean squared velocity at each energy in bins of 0.005 meV, on up to eight randomly shifted k-meshes.", "BoltzTraP2 interpolated the bands from 734 k-points that symmetry leaves distinct, and misses further points near the edges by about 1 meV. The crystal's lattice planes lie up to 8.6 Å apart, so each k-point near a band edge was put on a line of 12 across the zone, at right angles to those planes. As a check, the sums were repeated with lines of half as many, and with a Fourier series that is smoother from one line to the next, each time with other random shifts. That changes the given tables of Seebeck coefficients and conductivities by 1% or less, with a coefficient's size taken as at least 86 μV/K and at most 500.", "The highest power factor is sought among the dopings of 10¹⁷ to 10²¹ per cm³ that give the coefficient the carriers' own sign, and leave the Fermi level within 0.5 eV of the gap. At 300, 600 and 900 K it is still rising at one of those limits.", "The remaining notes are on the crystal's structure and ground state.", "The crystal's relaxation began in space group C2 with 15 atoms in the primitive cell, and ended within 0.03 Å of the higher symmetry of space group P321.", "The crystal lies 8 meV per atom above another structure of this formula, a measured one (COD 9000965) in space group R-3c."]}, "run_times": {"this_property": ["r²SCAN+SOC single point with band energies, 5 runs (15 atoms, 48 k-points): from 14 s (bands at 11 k-points) to 49 s (bands at 130 k-points) on 16 vCPUs (AMD EPYC), summing to 2.6 min.", "Gaussian-process model of a hybrid's correction to the bands, 4 runs: 3 to 5 s each on 4 vCPUs (AMD EPYC), summing to 15 s.", "HSE06+SOC single point with band energies, 3 runs (15 atoms, 24 k-points, light settings): from 2.2 min (bands at 15 k-points) to 4.1 min (bands at 19 k-points) on 16 vCPUs (AMD EPYC), summing to 8.6 min.", "r²SCAN+SOC single point with band energies, 4 runs (15 atoms, 48 k-points, bands at 115 k-points): 55 s to 1.9 min each on 16 vCPUs (Intel Xeon), summing to 5.5 min.", "BoltzTraP2, band interpolation and Boltzmann transport, 3 runs (15 atoms, 22 bands): from 58 s (374 irreducible k-points) to 67 s (734 irreducible k-points) on 4 vCPUs (AMD EPYC), summing to 3.1 min.", "BoltzTraP2, band interpolation and search for valleys (15 atoms, 22 bands, 280 irreducible k-points): 4 s on 4 vCPUs (AMD EPYC).", "Together these used 4.7 vCPU-hours."]}}